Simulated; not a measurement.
{"formula": "Ga7AlAs8", "space_group": "F-43m", "property": "point defect", "of": {"defect": "Mg on Al's site"}, "method": {"name": "DD-RSH-CAM supercell at one k-point, with the atoms relaxed from where r²SCAN left them after a search in PBEsol, and corrected for its size, with r²SCAN's changes of energy in a larger supercell of 128 atoms", "program": "VASP 6.6.1, with our DFT code for the band gap and the permittivities, and pydefect 0.10.1 for the correction", "known_error": "Four deep acceptors' levels were 0.4 to 1.2 eV deeper than measured; those tests had no larger supercell and no relaxation in the hybrid."}, "notes": ["Charges from +1 to −1 were calculated, in a supercell of 64 atoms whose images lie 11.3 Å apart. There, at one mean-value k-point, away from Γ, VASP relaxed six defect structures with PBEsol, and then, with r²SCAN, the best at each charge that the defect held. A relaxation stops, often at its first step in the second functional, once it is predicted to gain under 4 meV more in the first or 8 meV in the second, and that gain is counted. One that runs out of steps may have up to 50 meV left. The size correction (after Kumagai and Oba) uses a static permittivity of 13.1.", "Only the nearest neighbours are listed, so longer bonds may be left out.", "A shallow level's depth isn't the hybrid's own, since the model takes its mass and permittivity from the study in r²SCAN."], "caution": "Some of these results are doubtful; see the notes after them.", "values": {"host_band_gap_eV": 1.64, "stable_charges": [0, -1], "transition_levels": [{"charges": "0/-1", "above_valence_band_eV": 0.04, "below_conduction_band_eV": 1.6, "kind": "shallow acceptor"}]}, "structure": {"cell": {"a": 11.337}, "sites": [["Ga", "4a", 0, 0, 0], ["Ga", "24g", 0.0002, 0.25, 0.25], ["Al", "4b", 0.5, 0.5, 0.5], ["As", "16e", 0.3751, 0.3751, 0.3751], ["As", "16e", 0.875, 0.875, 0.875]], "relaxed_in": "r²SCAN", "starting_structure": "an ordered model of a disordered alloy, made by putting other elements into a structure from the Materials Project or the Crystallography Open Database and relaxing it with the learned potential PET-OMat"}, "ground_state": {"method": "r²SCAN", "program": "our DFT code", "energy_above_hull_meV_per_atom": 1, "magnetic_order": "none"}, "notes_on_the_results": {"notes": ["VASP then relaxed the perfect cell and two of the defect's structures in DD-RSH-CAM, on the same lattice. The perfect cell's atoms moved by up to 0.01 Å, which gained 0.01 eV, and the defect's structures were given the same moves beforehand. The valence-band top is the perfect cell's highest level, moved by r²SCAN's step from its k-point to the true top, and the gap of 1.6 eV is DD-RSH-CAM's by our DFT code. DD-RSH-CAM's share of exact exchange falls from 100% at short range to 9% at long range, which is the inverse of the crystal's electronic permittivity, and is half way between at 0.4 Å.", "With r²SCAN, VASP also relaxed the states that are stable or nearly so in a larger supercell, of 128 atoms whose images lie 16.0 Å apart, and corrected them likewise. That changed their energies by +0.02 eV at −1. DD-RSH-CAM wasn't run in that cell, and its energies at those charges are given the same changes.", "As the Fermi level rises through the gap, the defect's charge goes from 0 to −1. (0/−1) is shallow: no deeper state of its hole was found, and a hydrogen-like model with a calculated band mass of 0.45 free-electron masses binds it by roughly 0.036 eV. No positive state was found to be stable in the gap.", "Counting from the valence-band top, the study from r²SCAN's energies, in HSE06's gap of 1.5 eV, has (0/−1) shallow, about 0.036 eV from the valence-band top by a hydrogen-like model.", "At a charge of −1, it has 4 As at 2.52 Å, where Al had 4 As at 2.44 Å.", "In DD-RSH-CAM some of the charge is in a band at a charge of 0, so that state is left out.", "The defect's own relaxation in DD-RSH-CAM gained 0.00 eV at −1.", "These further numbers aren't settled. A state at a charge of 0 isn't counted, since some of the charge is in a band. If it is counted, then by DD-RSH-CAM's own states, at 0 and −1, (0/−1) lies 0.16 eV above the valence-band top. The energy of so spread a hole depends on the cell. At its one k-point, the perfect crystal's highest filled level lies 0.19 eV below the valence-band top, and the hole gains up to 0.15 eV by exchange with itself.", "The remaining notes are on the crystal's structure and ground state.", "At its size, the gap in r²SCAN is typically 20 to 40% too narrow, by our tests, and can be under half the real one."]}, "run_times": {"this_property": ["Our DFT code, r²SCAN DFPT permittivity and Born charges with their ground state (16 atoms, 4×4×4 k-mesh, 7×7×7 k-mesh for the density and further k-points of its own for the field's response): 45 s on 16 vCPUs (AMD EPYC).", "Our DFT code, RPA@r²SCAN dielectric matrix at one q-point with its ground state (16 atoms, 1 k-point, 1,520 empty bands, 150 eV screening cutoff): 27 s on 16 vCPUs (AMD EPYC).", "Our DFT code, DD-RSH-CAM single point (16 atoms, 4×4×4 k-mesh): 66 s on 16 vCPUs (AMD EPYC).", "Our DFT code, r²SCAN single point (16 atoms, 3×3×3 k-mesh): 10 s on 4 vCPUs (AMD EPYC).", "Our DFT code, HSE06 single point (16 atoms, 4×4×4 k-mesh): 46 s on 16 vCPUs (AMD EPYC).", "Our DFT code, r²SCAN single point with band energies (16 atoms, 4×4×4 k-mesh, bands at 4 k-points): 15 s on 4 vCPUs (AMD EPYC).", "Our DFT code, r²SCAN DFPT Γ-point phonons, permittivity and Born charges with their ground state (16 atoms, 4×4×4 k-mesh, 7×7×7 k-mesh for the density and further k-points of its own for the field's response): 89 s on 16 vCPUs (AMD EPYC).", "pydefect, finite-size charge corrections, 7 runs: 2 to 3 s each on 4 vCPUs (AMD EPYC), summing to 19 s.", "Its runs, timed or not, include those on the perfect crystal, and the semilocal search for the defect's structures."]}}